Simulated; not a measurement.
{"formula": "YZrSb", "space_group": "I4/mmm", "property": "plasma frequency and Fermi velocity", "method": {"name": "r²SCAN+rVV10", "program": "The DFT code and BoltzTraP2 26.3.1", "known_error": "In our tests on 28 metals, its plasma frequencies missed the measured ones by 13% in the median and were mostly too high, most of all in the magnets Fe and FeSn, at 1.7 and 2.6 times the measured."}, "notes": ["BoltzTraP2 interpolated the bands from 918 irreducible k-points. The sums over the Fermi surface are at 300 K, without spin–orbit coupling. The plasma frequency is Drude's, unscreened. All electrons are taken to have one mean free path λ, which isn't calculated. Correlations that make electrons heavier are left out.", "These are the figures of the magnetic order that is given, and can change much with that order.", "The remaining notes are on the crystal's structure and ground state.", "A real form can lie above another if it is made at high pressure or temperature. DFT can also misrank two forms, as r²SCAN puts rutile above anatase, and hcp Co above bcc."], "caution": "The crystal's structure or ground state is in some doubt; see the notes after the results.", "values": {"plasma_frequency_eV": 3.26, "rms_fermi_velocity_1e5_m_per_s": 3.27, "resistivity_times_mean_free_path_1e-16_ohm_m2": 17.5, "lowest_plasma_frequency_eV": 2.52, "highest_plasma_frequency_eV": 3.58, "resistivity_times_mean_free_path_along_best_axis_1e-16_ohm_m2": 14.8, "resistivity_times_mean_free_path_along_worst_axis_1e-16_ohm_m2": 27.3, "spin_polarisation_of_current_percent": 18}, "structure": {"cell": {"a": 4.261, "c": 16.619}, "sites": [["Y", "4e", 0, 0, 0.177], ["Zr", "4c", 0, 0.5, 0], ["Sb", "4e", 0, 0, 0.3676]], "relaxed_in": "r²SCAN+rVV10", "starting_structure": "a calculated one from the Materials Project"}, "ground_state": {"method": "r²SCAN+rVV10", "program": "dft", "energy_above_hull_meV_per_atom": 14, "magnetic_order": "ferromagnetic", "kind_of_order_is_decided_in_this_method": false}, "notes_on_the_results": {"notes": ["The plasma frequency is 3.58 eV in the ab plane and 2.52 along c, with a root mean square of 3.26.", "The resistivity times λ is 14.8 × 10⁻¹⁶ Ω m² in the ab plane and 27.3 along c, with a harmonic mean of 17.5.", "The mean plasma frequency is 2.51 eV for the majority spin and 2.09 eV for the minority spin, which add in squares. In these sums the two spins have 0.36 and 0.60 states per eV and atom, with root-mean-square velocities of 4.09 and 2.65 × 10⁵ m/s. With one relaxation time, the current's spin polarisation is 18%, in favour of the majority spin.", "The remaining notes are on the crystal's structure and ground state.", "The crystal lies 14 meV per atom above another structure of this formula, one from OQMD in space group P4/nmm.", "The magnetic order is undecided, since the lowest states are too close to rank with confidence. DFT often gives a metal weak moments that the real one lacks, so this one's may not be real."]}, "run_times": {"this_property": ["r²SCAN+rVV10 single point with band energies, 7 runs (6 atoms, 576 k-points, spin-polarised): from 13 s (bands at 60 k-points) to 70 s (bands at 918 k-points) on 16 vCPUs, summing to 4.1 min.", "BoltzTraP2, band interpolation and Boltzmann transport, 4 runs (6 atoms, 9 bands): from 6 s (60 irreducible k-points) to 10 s (918 irreducible k-points) on 4 vCPUs (AMD EPYC), summing to 29 s.", "Together these used 68 vCPU-minutes."]}}